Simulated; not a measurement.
{"formula": "Ag2CuTeSe4", "space_group": "I-4", "property": "electric field gradients and quadrupole couplings", "method": {"name": "r²SCAN+rVV10", "program": "dft", "known_error": "In our tests on 74 crystals, 83 quadrupole couplings of various elements lay typically 10% from the measured ones, and within 25% four times in five, though small ones can be far off."}, "notes": ["The gradients are for atoms at rest. Vzz is the tensor's principal value of largest size. A coupling is the size of eQVzz/h, for the isotope's tabulated quadrupole moment Q (Stone, IAEA, INDC(NDS)-0833, 2021). A site's number counts its element's sites in the structure's order.", "Spin–orbit coupling is left out, which can move the gradients at and beside Te. In our tests it moved some heavy elements' by next to nothing, and Bi's in Bi₂Se₃ by over half."], "caution": "Some of these results are doubtful; see the notes after them.", "structure": {"cell": {"a": 6.025, "c": 11.402}, "sites": [["Ag", "2a", 0, 0, 0], ["Ag", "2c", 0, 0.5, 0.25], ["Cu", "2b", 0, 0, 0.5], ["Te", "2d", 0, 0.5, 0.75], ["Se", "8g", 0.2298, 0.2372, 0.3873]], "relaxed_in": "r²SCAN+rVV10", "starting_structure": "a calculated one from the Alexandria database"}, "values": {"sites": {"Ag1": {"Vzz_1e21_V_per_m2": 1.58, "asymmetry": 0.0}, "Ag2": {"Vzz_1e21_V_per_m2": 2.83, "asymmetry": 0.0}, "Cu": {"Vzz_1e21_V_per_m2": -2.12, "asymmetry": 0.0, "Vzz_axis": "along c", "isotope": "63Cu", "quadrupole_coupling_size_MHz": 11.3, "highest_NQR_line_MHz": 5.65}, "Te": {"Vzz_1e21_V_per_m2": 2.59, "asymmetry": 0.0}, "Se": {"Vzz_1e21_V_per_m2": 33.2, "asymmetry": 0.06}}}, "ground_state": {"method": "r²SCAN+rVV10", "program": "dft", "energy_above_hull_meV_per_atom": 112, "magnetic_order": "none"}, "notes_on_the_results": {"notes": ["By Löwdin's projections, Cu's d orbitals hold 9.71 electrons, and dxy + dx²−y² − (dxz + dyz)/2 − dz² is −0.07, with z along the axis of Vzz. These counts move charge from anions to cations, so they compare only between sites with like neighbours, and to about 0.03 electron. A positive imbalance makes Vzz more positive, but uneven p orbitals, which aren't counted, often outweigh it.", "At Ag1, Ag2, Te and Se, a coarser mesh of k-points may change the gradient by up to a quarter, or by 0.04 × 10²¹ V/m² where it is small."]}, "run_times": {"this_property": ["r²SCAN+rVV10 single point with electric field gradients, 2 runs (8 atoms): 29 s (972 k-points) and 32 s (2,000 k-points) on 16 vCPUs (AMD EPYC).", "r²SCAN+rVV10 single point (8 atoms, 432 k-points): 21 s on 16 vCPUs (AMD EPYC).", "Together these used 22 vCPU-minutes."]}}